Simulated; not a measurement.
{"formula": "Na4ThMo4O16", "space_group": "I4_1/a", "property": "relaxed structure and formation energy", "method": {"name": "r²SCAN", "program": "our DFT code", "known_error": "On oxides and halides in our tests, it missed measured formation enthalpies by 0.07 eV per atom and volumes by 1% on average. Its competing phases and elements may have used any of our builds. Put on one zero, their energies agreed within 0.13 meV per atom in nine of ten, but about one magnetic run in fifty ended in another state."}, "notes": ["A learned potential took the relaxation's first steps, and DFT finished it. No distortion of lower symmetry was looked for, except any that an order of spins or orbitals brings, so the crystal may be unstable against one.", "The values with spin–orbit coupling rest on a further run, with no atom moved. All the others leave it out. In our tests on ThN and ThTe, the coupling raised the formation energy by 0.01 eV per atom in our DFT code, but by 0.06 and 0.03 in VASP.", "The hull is built from a list of measured and predicted phases of these elements, in the same method. Most of those were relaxed by a learned potential and then loosely by DFT, which in a few left the potential's cell as it was.", "In our tests the cohesive energies of 22 transition metals missed by 0.4 eV per atom on average, and a compound carries its elements' errors in proportion.", "In our tests the cohesive energies of Th to Cm missed by up to 1 eV per atom.", "A label such as O1 counts that element's sites, in the structure's order.", "The formation energy is relative to bcc Na, fcc Th, bcc Mo and O₂ molecules.", "Our list of phases has no other structure of this formula, so none was compared.", "Thorium has no stable isotope, so this crystal is radioactive.", "In a wide-gap oxide of Ti, V, Nb, Ta, Mo or W, the gap in r²SCAN is typically 0 to 15% below the measured edge of absorption, by our tests."], "structure": {"origin_choice": 2, "cell": {"a": 11.435, "c": 11.807}, "sites": [["Na", "16f", 0.1198, 0.0316, 0.3438], ["Th", "4a", 0, 0.25, 0.125], ["Mo", "16f", 0.0917, 0.0689, 0.8669], ["O", "16f", 0.0399, 0.4088, 0.7975], ["O", "16f", 0.0605, 0.3637, 0.2873], ["O", "16f", 0.0887, 0.4288, 0.06], ["O", "16f", 0.1781, 0.4561, 0.4805]], "relaxed_in": "r²SCAN", "before_relaxation": {"source": "a calculated one from the Materials Project", "space_group": "I4_1/a", "origin_choice": 2, "cell": {"a": 11.561, "c": 12.14}, "sites": [["Na", "16f", 0.1184, 0.0276, 0.3431], ["Th", "4a", 0, 0.25, 0.125], ["Mo", "16f", 0.0912, 0.071, 0.8684], ["O", "16f", 0.0413, 0.4061, 0.7997], ["O", "16f", 0.0602, 0.3624, 0.2838], ["O", "16f", 0.0895, 0.4282, 0.0629], ["O", "16f", 0.1715, 0.4567, 0.4774]]}}, "values": {"formation_energy_eV_per_atom": -2.469, "energy_above_hull_meV_per_atom": 0, "cohesive_energy_eV_per_atom": 5.6, "band_gap_eV": 4.35, "gap_is_direct": true, "least_direct_gap_eV": 4.35, "density_g_per_cm3": 4.15, "volume_Å3_per_atom": 15.44, "magnetic_order": "none", "formation_energy_with_spin_orbit_eV_per_atom": -2.469, "band_gap_with_spin_orbit_eV": 4.33, "least_direct_gap_with_spin_orbit_eV": 4.33, "dimensions_of_bonding": 3, "is_polar": false, "nearest_neighbours_Å": {"Mo–O": 1.73, "Na–O": 2.34, "Th–O": 2.41}, "neighbours": {"Na": "6 O at 2.34 to 2.48 Å", "Th": "8 O (4 at 2.41 and 4 at 2.42 Å) [ThO₈ triangular dodecahedron]", "Mo": "4 O at 1.73 to 1.82 Å [MoO₄ tetrahedron]", "O1 and O4": "1 Mo at 1.73 to 1.74 Å and 2 Na at 2.34 to 2.48 Å", "O2 and O3": "1 Mo at 1.80 to 1.82 Å, 1 Th at 2.41 to 2.42 Å and 1 Na at 2.44 to 2.48 Å"}, "shortest_distances_of_other_pairs_Å": {"Na–Mo": 3.5, "Na–Na": 3.66, "Th–Mo": 3.8, "Na–Th": 3.85}, "lowest_mixture_of_other_formulas": [{"formula": "Na2ThMo3O12", "space_group": "C2/c", "share_of_atoms": 0.72, "formation_energy_eV_per_atom": -2.548, "structure_is_from": "the Materials Project"}, {"formula": "Na2MoO4", "space_group": "Fd-3m", "share_of_atoms": 0.28, "formation_energy_eV_per_atom": -2.239, "structure_is_from": "the Materials Project"}], "energy_above_that_mixture_meV_per_atom": -7}, "notes_on_the_results": {"notes": ["Through its 6 O, Na shares edges with 2 Na and 1 Th, and corners with 6 Mo. Through its 8 O, Th shares edges with 4 Na, and corners with 8 Mo. Through its 4 O, Mo shares corners with 6 Na and 2 Th.", "The relaxed crystal is itself among the listed phases, one from the Materials Project, and the Materials Project or the COD lists a sample in its space group.", "No moments survive from a start with parallel spins.", "The band gap is direct, at Γ. The valence bands are as high at a point near k = (0.21, 0.41, 0), to within 0.01 eV. Here k is in the reciprocal axes of the conventional cell."]}, "run_times": {"relaxation_and_ground_state": ["The learned potential PET-MAD, first guess at the structure, which DFT may not use (50 atoms): 16 s on 4 vCPUs (Intel Xeon).", "Our DFT code, r²SCAN single point, 2 runs (50 atoms): 15 s (16 k-points, spin-polarised) and 15 s (4×4×4 k-mesh) on 16 vCPUs (AMD EPYC).", "Our DFT code, r²SCAN single point (50 atoms, 2×2×2 k-mesh): 21 s on 4 vCPUs (AMD EPYC).", "Our DFT code, r²SCAN relaxation (50 atoms, 16 k-points, 5 steps): 16 s on 16 vCPUs (AMD EPYC).", "Our DFT code, r²SCAN single point with band energies, 3 runs (50 atoms, 16 k-points): from 12 s (bands at 14 k-points) to 17 s (bands at 15 k-points) on 16 vCPUs (AMD EPYC), summing to 41 s.", "Our DFT code, r²SCAN+SOC single point with band energies (50 atoms, 2×2×2 k-mesh, bands at 8 k-points): 34 s on 16 vCPUs (AMD EPYC).", "Together these used 35 vCPU-minutes."]}}